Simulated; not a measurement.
{"material": "A free film of monoclinic (P2₁/c) HfO2 with (110) faces, 8 layers of cations thick, at its crystal's own lattice, with 3 × (HF taken up) on each face of the cell", "series": ["A free film of monoclinic (P2₁/c) HfO2 with (110) faces, 8 layers of cations thick, at its crystal's own lattice, with both faces ended alike. What changes is the ending.", "A free film of HfO2 with faces that come from the fluorite cube's {110}, 8 layers of cations thick, at its crystal's own lattice, with 3 × (HF taken up) on each face of the cell. What changes is the phase and its face.", "A free film of monoclinic (P2₁/c) HfO2 with (110) faces, 8 layers of cations thick, at its crystal's own lattice, with n × (HF taken up) on each face of the cell. What changes is the number n.", "A free film of a compound in the phase monoclinic (P2₁/c) with (110) faces, 8 layers of cations thick, at its crystal's own lattice, with 3 × (HF taken up) on each face of the cell. What changes is the compound."], "method": "Plane-wave PAW DFT in VASP 6.6.1, with static nuclei and a 600 eV cutoff, on a neutral periodic film of Hf16O32F6H6 with 14 Å of vacuum and a dipole correction. It was cut from the crystal's r²SCAN+rVV10 structure (indexed on a cell of 5.087, 5.183 and 5.249 Å at 90.0°, 99.3° and 90.0°), with a face of 5.249 × 7.262 Å at 96.5°. Energies are on a 2×1 k-mesh that is shifted off Γ. Levels are on a 2×2 one with Γ, which can miss a band's edge, and so are HSE06's energies, as differences from r²SCAN+rVV10's. One-shot HSE06 is HSE06's energy and levels on r²SCAN+rVV10's orbitals, without self-consistency. There is no vibrational energy, substrate or electrode. The learned potential PET-MAD, with an electrostatic term of ours, relaxed 1170 arrangements of a face on 3 cuts of the crystal, with the inside held, and then 79 whole films. With its steps, r²SCAN+rVV10 relaxed 6 structures, and this is the lowest that keeps the phase. The others ended +0.06, +0.12, +0.27, +0.39 and +0.40 eV from it. No larger cell was searched, and no other phase unless the film fell into it. Every atom was free, with no symmetry. The other functionals' values are single points on that structure and on its crystal's. By our own marks, a film keeps its phase if at most a twentieth of its middle layers' bonds break, as few are new, and as vectors they lie within 0.42 Å of the crystal's on average. A bond that moves by over 1.2 Å counts as broken.", "known_errors": ["We have no measured energy for this sort of ending.", "The crystals' ionisation energies in HSE06, one-shot or self-consistent, against 9 from photoemission on oxides and GaN: 7% off on average (our mark is 10%), and 3 are too large in size; the changes between them are 71% off (mark 50%), and 24 of 27 go the right way. This missed our marks.", "A search with twice the effort, from another seed, found a lower form, by over 0.02 J/m², in 3 of 34 films with an ending or moved ions that keep their phase. The largest gain was 0.09 J/m², or 8% of their mean surface energy.", "The records give the forms so found, but a film with no such start may have missed as much.", "With hydrogen on the faces, the levels depend on which of several nearly tied arrangements is lowest. In 33 of our first 94 watered films with several forms, those within 0.1 eV of each other differed by over 0.5 eV in the vacuum's step, and by up to 1.9 eV, or 30% of an ionisation energy.", "In PBEsol, Quantum ESPRESSO's energies for each area differ from VASP's by 1.1% on average, in 82 of our bare films.", "On average over the 348 of our bare HfO2 films that had both, one-shot HSE06 differs from self-consistent HSE06 by 0.3% in the energy for each area, +0.05 eV (+0.6%) in the ionisation energy and +0.13 eV (+2.5%) in the gap.", "Another code, our DFT code, with its own PAW files, puts the polar, antipolar and tetragonal crystals' r²SCAN+rVV10 energies over the monoclinic's within 2.1 meV per cation of VASP's, and within 3.5%."], "thickness_at_the_crystal's_density_nm": 1.44, "r²SCAN+rVV10_phase": "Of the 78 bonds that its middle has as cut, it has broken 0, and it has made 0 new. As vectors they lie 0.04 Å from the crystal's. The coordination there is 6.8. So it keeps its phase.", "energies": {"about": "The film's energy over that of its crystal and the gases, for the area of its two faces, so it's their mean. The cell takes up 6 HF, as free molecules at 0 K.", "surface_energy_J_per_m2": {"r²SCAN+rVV10": -0.874, "r²SCAN": -0.973, "PBEsol": -0.901, "LDA": -1.112, "one-shot HSE06": -0.86}, "the_compound's_usual_phase": "monoclinic (P2₁/c)", "the_film's_energy_over_that_phase's_crystal_and_the_gases_meV_per_cation": {"r²SCAN+rVV10": -258.4, "r²SCAN": -287.6, "PBEsol": -266.1, "LDA": -328.7, "one-shot HSE06": -254.1}, "coverage": "7.92 × (HF taken up) per nm²", "energy_of_the_change_from_the_bare_film_eV": {"for": "each (HF taken up)", "r²SCAN+rVV10": -2.186, "r²SCAN": -2.077, "PBEsol": -1.915, "LDA": -2.231, "one-shot HSE06": -1.872, "methods_agree_on_the_sign": "yes"}}, "r²SCAN+rVV10_stress": {"about": "The film's stress beyond its crystal's, as the mean of its two faces. It's positive where a face would shrink, and x is along the cell's first axis.", "surface_stress_N_per_m": {"xx": 0.65, "yy": -0.07, "xy": 0.23}}, "levels_eV": {"the_top's_vacuum_over_the_bottom's": {"r²SCAN+rVV10": 0.0, "r²SCAN": 0.0, "PBEsol": 0.0, "LDA": 0.0}, "about_the_edges": "Against the vacuum beside each face. The film's own edges are its last filled and first empty levels, wherever in the film they lie. The crystal's edges are those of the bulk, placed by the mean potential at the middle layers' cations, so they leave out surface states and confinement.", "the_film's_own_edges": {"r²SCAN+rVV10": {"top": {"ionisation_energy": 8.04, "electron_affinity": 3.29}, "bottom": {"ionisation_energy": 8.05, "electron_affinity": 3.29}, "gap": 4.75}, "one-shot HSE06": {"top": {"ionisation_energy": 8.78, "electron_affinity": 2.82}, "bottom": {"ionisation_energy": 8.79, "electron_affinity": 2.82}, "gap": 5.97}}, "the_crystal's_edges": {"r²SCAN+rVV10": {"top": {"ionisation_energy": 8.02, "electron_affinity": 3.46}, "bottom": {"ionisation_energy": 8.02, "electron_affinity": 3.47}, "gap": 4.56}, "one-shot HSE06": {"top": {"ionisation_energy": 8.75, "electron_affinity": 3.0}, "bottom": {"ionisation_energy": 8.76, "electron_affinity": 3.0}, "gap": 5.75}}, "change_in_the_crystal's_ionisation_energy_from_the_bare_film_as_the_faces'_mean": {"r²SCAN+rVV10": 1.83, "one-shot HSE06": 1.83, "methods_agree_on_the_sign": "yes"}}, "r²SCAN+rVV10_structure": {"about": "Coordinations are Hoppe's effective ones, with their weighted bond lengths. An anion's charge is Bader's, with its hydrogens'. A face's anions are those down to 1.2 Å under its outer layer of cations.", "space_group_within_0.05_A": "P-1", "its_cut_leaves_two_like_faces": true, "the_crystal": {"coordination": 6.8, "bond_A": 2.125, "bader_charge_e": 2.65, "anions": ["4 O on 3 cations at 2.08 Å, -1.30 e", "4 O on 4 cations at 2.19 Å, -1.35 e"]}, "layers_of_cations_from_the_top": {"coordination": [6.5, 6.8, 6.7, 6.8, 6.8, 6.7, 6.8, 6.5], "bond_A": [2.096, 2.118, 2.127, 2.126, 2.126, 2.127, 2.118, 2.096], "bader_charge_e": [2.7, 2.67, 2.66, 2.66, 2.66, 2.66, 2.67, 2.7]}, "spacings_between_them_A": [1.566, 2.057, 1.54, 2.079, 1.54, 2.057, 1.567], "their_changes_from_the_crystal's_percent": [4.2, -2.2, 2.4, -1.1, 2.4, -2.2, 4.2], "each_face's_anions_and_any_foreign_ones_inside": {"top": ["2 F on 1 cation at 1.98 Å, -0.73 e", "1 F on 2 cations at 2.14 Å, -0.77 e", "3 O on 3 cations at 2.07 Å, -1.29 e", "1 OH on 3 cations at 2.26 Å, -0.67 e", "1 OH2 on 1 cation at 2.20 Å, +0.06 e"], "bottom": ["2 F on 1 cation at 1.98 Å, -0.73 e", "1 F on 2 cations at 2.14 Å, -0.77 e", "3 O on 3 cations at 2.07 Å, -1.29 e", "1 OH on 3 cations at 2.26 Å, -0.67 e", "1 OH2 on 1 cation at 2.20 Å, +0.06 e"]}, "cell_A": [[5.249, 0.0, 0.0], [-0.822, 7.215, 0.0], [0.0, 0.0, 30.2]], "fractional_positions": {"H": "0.2683 0.0560 0.7687; 0.5180 0.1933 0.7585; 0.4940 0.5347 0.7448; 0.5343 0.2721 0.2552; 0.5101 0.6134 0.2415; 0.7598 0.7508 0.2313", "F": "0.1566 0.8183 0.7641; 0.8230 0.2172 0.7595; 0.5459 0.8999 0.7108; 0.4826 0.9067 0.2892; 0.2052 0.5894 0.2404; 0.8710 0.9886 0.2358", "O": "0.3273 0.1828 0.7590; 0.3883 0.5189 0.7186; 0.9018 0.5327 0.7085; 0.0480 0.0100 0.6886; 0.7309 0.2390 0.6695; 0.2526 0.3446 0.6486; 0.3980 0.7374 0.6432; 0.8948 0.7313 0.6418; 0.4661 0.0365 0.5967; 0.9675 0.0484 0.5950; 0.6205 0.4304 0.5921; 0.1339 0.5291 0.5694; 0.8177 0.7633 0.5495; 0.3320 0.8584 0.5276; 0.9793 0.2448 0.5247; 0.4797 0.2542 0.5228; 0.5487 0.5526 0.4772; 0.0491 0.5620 0.4753; 0.6964 0.9484 0.4723; 0.2106 0.0435 0.4505; 0.8947 0.2777 0.4305; 0.4080 0.3763 0.4079; 0.0609 0.7584 0.4050; 0.5623 0.7703 0.4032; 0.1337 0.0754 0.3582; 0.6305 0.0694 0.3568; 0.7757 0.4623 0.3514; 0.2973 0.5677 0.3305; 0.9807 0.7968 0.3114; 0.1266 0.2741 0.2914; 0.6400 0.2879 0.2814; 0.7009 0.6240 0.2410", "Hf": "0.0670 0.2834 0.7100; 0.1602 0.7580 0.7008; 0.6215 0.4962 0.6578; 0.7076 0.9731 0.6491; 0.1631 0.8004 0.5880; 0.2524 0.2775 0.5828; 0.6965 0.0171 0.5376; 0.7852 0.4903 0.5312; 0.2432 0.3165 0.4687; 0.3319 0.7897 0.4624; 0.7760 0.5292 0.4172; 0.8654 0.0065 0.4120; 0.3208 0.8336 0.3509; 0.4068 0.3106 0.3421; 0.8681 0.0487 0.2992; 0.9613 0.5233 0.2900"}}, "run_times": ["a crystal's r²SCAN+rVV10 relaxation in VASP, with steps from PET-MAD (12 atoms): 473 s on 16 vCPUs (AMD EPYC).", "a search of the faces with the learned potential PET-MAD, 8 runs (48 to 60 atoms): 143 to 442 s each on 16 vCPUs (AMD EPYC, Intel Xeon).", "a film's r²SCAN+rVV10 relaxation in VASP, with steps from PET-MAD, 7 runs (48 to 60 atoms): 497 to 1,195 s each on 16 vCPUs (AMD EPYC, Intel Xeon).", "relaxations with the learned potential PET-MAD, 5 runs (48 to 60 atoms): 19 to 40 s each on 8 vCPUs (AMD EPYC, Intel Xeon).", "a film's single points in VASP, in r²SCAN+rVV10, r²SCAN, PBEsol and the LDA, with Bader's charges by critic2, 2 runs (48 to 60 atoms): 714 to 893 s each on 16 vCPUs (AMD EPYC).", "a film's one-shot HSE06 single point in VASP, after one in r²SCAN+rVV10, 2 runs (48 to 60 atoms): 683 to 1,173 s each on 16 vCPUs (AMD EPYC, Intel Xeon).", "a crystal's single points in VASP, in r²SCAN+rVV10, r²SCAN, PBEsol and the LDA, with Bader's charges by critic2 (12 atoms): 161 s on 8 vCPUs (AMD EPYC).", "a crystal's one-shot HSE06 single point in VASP, after one in r²SCAN+rVV10, 2 runs (12 atoms): 135 to 168 s each on 8 vCPUs (AMD EPYC).", "a crystal's single points in VASP, in r²SCAN+rVV10, r²SCAN, PBEsol and the LDA, with Bader's charges by critic2 (12 atoms): 176 s on 16 vCPUs (AMD EPYC).", "a film's HSE06 single point in VASP, after one in r²SCAN+rVV10 (48 atoms): 2,405 s on 32 vCPUs (Intel Xeon).", "a crystal's HSE06 single point in VASP, after one in r²SCAN+rVV10 (12 atoms): 1,142 s on 32 vCPUs (AMD EPYC).", "a molecule's r²SCAN+rVV10 relaxation in VASP, and its single points in the other functionals (2 atoms): 496 s on 16 vCPUs (AMD EPYC)."]}